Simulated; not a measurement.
{"material": "Al₀.₈₇₅Ga₀.₁₂₅N/Al₀.₇₅Ga₀.₂₅N on AlN(10−10)", "family": "junctions of wurtzite nitrides and oxides", "design": {"substrate": "AlN", "face": "10-10", "first": "Al0.875Ga0.125N", "second": "Al0.75Ga0.25N"}, "junction": "Al₀.₈₇₅Ga₀.₁₂₅N/Al₀.₇₅Ga₀.₂₅N on AlN(10−10)", "substrate": "AlN", "face": "10-10", "method": "VASP. Each layer is strained to the substrate's lattice and relaxed in r²SCAN+rVV10. Its band edges are HSE06's, plus the shift that spin–orbit coupling gives the valence edge in r²SCAN. A superlattice of the two, relaxed in r²SCAN, lines them up. An alloy's conduction edge is the centre of its lowest unfolded valley.", "check_against_measurements": {"summary": "Against ten measured wurtzite junctions, all with GaN or ZnO as one side, changes in the barrier for holes were worse than predicting none. That comes from ScAlN on GaN, which missed a second-hand value (Jin et al., 2020, as quoted by Lonergan et al., 2026) by 0.79 eV. Our DFT code gives the same barrier within 0.01, and the cause is unchecked. Scandium was left out of these rules after that was seen. The other nine missed by 0.07 on average, where their measured barriers average only 0.11 and none is over 0.25, so they miss the bar too. Of four barriers for electrons, two came out at about half the measured value, and one at over twice it. Larger barriers are unchecked, and the gaps weren't scored.", "properties": {"barrier for electrons": {"bar": "missed, with only four measured junctions against the six needed, which were 0.18 eV off on barriers that average 0.33", "least_change_taken_as_resolved": "0.35 eV"}, "barrier for holes": {"bar": "missed, with an error in a change of 0.25 eV, or 0.09 without one junction with scandium, where predicting no change has 0.17 and the bar is half of that", "least_change_taken_as_resolved": "0.35 eV"}}, "failed": {"barrier for holes, counting one junction with scandium, which was then left out of the family": "an error in a change of 0.25 eV, against a bar of 0.09 and 0.17 for predicting no change"}}, "limits": "The atoms are at rest and the interfaces abrupt. Each layer is taken as coherent and uniform, whether or not it could be grown so. This method's gaps are mostly too small, by up to about 0.3 eV in cubic III–V compounds, 0.5 in cubic II–VI ones and 0.9 in ZnO, so it can close a narrow gap that is really open. An alloy's small cell can split its top valence bands without any strain, which lifts its valence edge. The small cell also mixes the valleys, so the conduction edge can lie 0.3 eV above the cell's lowest level, and is then uncertain by about 0.1.", "definition": "A barrier is the step in energy that a carrier meets in passing from the first layer into the second, as the mean of the superlattice's two interfaces. For electrons it is the second layer's conduction edge less the first's, and for holes the first layer's valence edge less the second's.", "barriers_eV": {"HSE06": {"electrons": -0.186, "holes": -0.122}, "HSE06 with spin–orbit coupling": {"electrons": -0.186, "holes": -0.122}}, "alignment_as_calculated": "of type I, with both carriers in the second layer, though its smaller barrier is near enough to zero for the method's error to change the type", "first_layer": {"material": "Al0.875Ga0.125N", "cell": "one special quasirandom structure of 32 atoms", "unstrained_a_by_Vegards_law_A": 3.112, "mean_strain_in_plane_percent": -0.42, "strain_along_growth_axis_percent": 0.24, "mean_tensile_stress_in_plane_GPa": -2.0, "mean_bond_lengths_A": {"Al–N": 1.885, "Ga–N": 1.936}, "band_gap_eV": {"HSE06": 5.298, "HSE06 with spin–orbit coupling": 5.297}, "HSE06_valleys_above_conduction_edge_eV": {"Γ": [0.0], "U": [0.87, 0.89, 0.87], "K": [1.05], "M": [1.66, 1.73, 1.66]}, "r2SCAN_splitting_of_top_two_valence_bands_by_strain_and_the_cells_low_symmetry_eV": 0.168, "structure_before_relaxing": {"cell_A": [[9.94, 0.0, 0.0], [0.0, 6.204, 0.0], [0.0, -3.102, 5.404]], "symbols": ["Al", "N", "Al", "N", "Al", "N", "Al", "N", "Al", "N", "Al", "N", "Al", "N", "Al", "N", "Al", "N", "Al", "N", "Al", "N", "Al", "N", "Al", "N", "Ga", "N", "Ga", "N", "Al", "N"], "positions_A": [[1.242, -0.0, 1.801], [3.106, -0.0, 1.801], [3.728, 1.551, 0.901], [0.621, 1.551, 0.901], [1.242, -1.551, 4.503], [3.106, -1.551, 4.503], [3.728, -0.0, 3.603], [0.621, -0.0, 3.603], [1.242, 3.102, 1.801], [3.106, 3.102, 1.801], [3.728, 4.653, 0.901], [0.621, 4.653, 0.901], [1.242, 1.551, 4.503], [3.106, 1.551, 4.503], [3.728, 3.102, 3.603], [0.621, 3.102, 3.603], [6.212, -0.0, 1.801], [8.076, -0.0, 1.801], [8.698, 1.551, 0.901], [5.591, 1.551, 0.901], [6.212, -1.551, 4.503], [8.076, -1.551, 4.503], [8.698, -0.0, 3.603], [5.591, -0.0, 3.603], [6.212, 3.102, 1.801], [8.076, 3.102, 1.801], [8.698, 4.653, 0.901], [5.591, 4.653, 0.901], [6.212, 1.551, 4.503], [8.076, 1.551, 4.503], [8.698, 3.102, 3.603], [5.591, 3.102, 3.603]]}, "structure_after_relaxing": {"cell_A": [[9.94, 0.0, 0.0], [0.0, 6.204, 0.0], [0.0, -3.102, 5.403]], "symbols": ["Al", "N", "Al", "N", "Al", "N", "Al", "N", "Al", "N", "Al", "N", "Al", "N", "Al", "N", "Al", "N", "Al", "N", "Al", "N", "Al", "N", "Al", "N", "Ga", "N", "Ga", "N", "Al", "N"], "positions_A": [[1.237, 0.008, 1.804], [3.124, 0.006, 1.804], [3.71, 1.551, 0.897], [0.635, 1.551, 0.898], [1.225, -1.551, 4.505], [3.114, -1.551, 4.509], [3.699, -0.004, 3.601], [0.645, -0.002, 3.597], [1.237, 3.094, 1.804], [3.124, 3.096, 1.804], [3.695, 4.653, 0.902], [0.706, 4.653, 0.9], [1.234, 1.551, 4.496], [3.128, 1.551, 4.502], [3.699, 3.106, 3.601], [0.645, 3.104, 3.597], [6.183, 0.003, 1.803], [8.074, 0.034, 1.825], [8.679, 1.551, 0.9], [5.605, 1.551, 0.894], [6.194, -1.551, 4.504], [8.096, -1.551, 4.505], [8.691, -0.007, 3.598], [5.583, -0.037, 3.581], [6.183, 3.099, 1.803], [8.074, 3.068, 1.825], [8.699, 4.653, 0.908], [5.587, 4.653, 0.937], [6.188, 1.551, 4.502], [8.133, 1.551, 4.468], [8.691, 3.109, 3.598], [5.583, 3.139, 3.581]]}}, "second_layer": {"material": "Al0.75Ga0.25N", "cell": "one special quasirandom structure of 32 atoms", "unstrained_a_by_Vegards_law_A": 3.122, "mean_strain_in_plane_percent": -0.85, "strain_along_growth_axis_percent": 0.49, "mean_tensile_stress_in_plane_GPa": -3.9, "mean_bond_lengths_A": {"Al–N": 1.883, "Ga–N": 1.934}, "band_gap_eV": {"HSE06": 4.99, "HSE06 with spin–orbit coupling": 4.989}, "HSE06_valleys_above_conduction_edge_eV": {"Γ": [0.0], "U": [1.06, 1.11, 1.06], "K": [1.35], "M": [1.73, 1.92, 1.74]}, "r2SCAN_splitting_of_top_two_valence_bands_by_strain_and_the_cells_low_symmetry_eV": 0.144, "structure_before_relaxing": {"cell_A": [[9.94, 0.0, 0.0], [0.0, 6.204, 0.0], [0.0, -3.102, 5.435]], "symbols": ["Al", "N", "Al", "N", "Al", "N", "Ga", "N", "Al", "N", "Al", "N", "Al", "N", "Al", "N", "Al", "N", "Ga", "N", "Al", "N", "Al", "N", "Al", "N", "Ga", "N", "Ga", "N", "Al", "N"], "positions_A": [[1.242, -0.0, 1.812], [3.106, -0.0, 1.812], [3.728, 1.551, 0.906], [0.621, 1.551, 0.906], [1.242, -1.551, 4.529], [3.106, -1.551, 4.529], [3.728, -0.0, 3.623], [0.621, -0.0, 3.623], [1.242, 3.102, 1.812], [3.106, 3.102, 1.812], [3.728, 4.653, 0.906], [0.621, 4.653, 0.906], [1.242, 1.551, 4.529], [3.106, 1.551, 4.529], [3.728, 3.102, 3.623], [0.621, 3.102, 3.623], [6.212, -0.0, 1.812], [8.076, -0.0, 1.812], [8.698, 1.551, 0.906], [5.591, 1.551, 0.906], [6.212, -1.551, 4.529], [8.076, -1.551, 4.529], [8.698, -0.0, 3.623], [5.591, -0.0, 3.623], [6.212, 3.102, 1.812], [8.076, 3.102, 1.812], [8.698, 4.653, 0.906], [5.591, 4.653, 0.906], [6.212, 1.551, 4.529], [8.076, 1.551, 4.529], [8.698, 3.102, 3.623], [5.591, 3.102, 3.623]]}, "structure_after_relaxing": {"cell_A": [[9.94, 0.0, 0.0], [0.0, 6.204, 0.0], [0.0, -3.102, 5.434]], "symbols": ["Al", "N", "Al", "N", "Al", "N", "Ga", "N", "Al", "N", "Al", "N", "Al", "N", "Al", "N", "Al", "N", "Ga", "N", "Al", "N", "Al", "N", "Al", "N", "Ga", "N", "Ga", "N", "Al", "N"], "positions_A": [[1.236, 0.002, 1.816], [3.112, 0.004, 1.777], [3.708, 1.552, 0.901], [0.687, 1.554, 0.902], [1.224, -1.553, 4.527], [3.102, -1.585, 4.555], [3.703, -0.002, 3.62], [0.644, -0.003, 3.614], [1.247, 3.1, 1.819], [3.134, 3.099, 1.819], [3.695, 4.652, 0.904], [0.7, 4.65, 0.905], [1.22, 1.553, 4.525], [3.105, 1.585, 4.551], [3.699, 3.104, 3.621], [0.641, 3.105, 3.611], [6.182, 0.001, 1.808], [8.062, -0.001, 1.855], [8.683, 1.553, 0.904], [5.605, 1.551, 0.895], [6.193, -1.556, 4.53], [8.083, -1.554, 4.495], [8.689, -0.006, 3.619], [5.636, -0.033, 3.6], [6.167, 3.102, 1.816], [8.05, 3.101, 1.859], [8.698, 4.649, 0.914], [5.582, 4.654, 0.936], [6.199, 1.558, 4.533], [8.142, 1.553, 4.498], [8.692, 3.107, 3.617], [5.578, 3.137, 3.601]]}}, "superlattice_before_relaxing": {"cell_A": [[9.94, 0.0, 0.0], [0.0, 6.204, 0.0], [0.0, 0.0, 21.675]], "symbols": ["Al", "N", "Al", "N", "Al", "N", "Al", "N", "Al", "N", "Al", "N", "Al", "N", "Al", "N", "Al", "N", "Al", "N", "Al", "N", "Al", "N", "Al", "N", "Ga", "N", "Ga", "N", "Al", "N", "Al", "N", "Al", "N", "Al", "N", "Al", "N", "Al", "N", "Al", "N", "Al", "N", "Al", "N", "Al", "N", "Al", "N", "Al", "N", "Al", "N", "Al", "N", "Ga", "N", "Ga", "N", "Al", "N", "Al", "N", "Al", "N", "Al", "N", "Ga", "N", "Al", "N", "Al", "N", "Al", "N", "Al", "N", "Al", "N", "Ga", "N", "Al", "N", "Al", "N", "Al", "N", "Ga", "N", "Ga", "N", "Al", "N", "Al", "N", "Al", "N", "Al", "N", "Ga", "N", "Al", "N", "Al", "N", "Al", "N", "Al", "N", "Al", "N", "Ga", "N", "Al", "N", "Al", "N", "Al", "N", "Ga", "N", "Ga", "N", "Al", "N"], "positions_A": [[1.237, 0.008, 1.804], [3.124, 0.006, 1.804], [3.71, 1.551, 0.897], [0.635, 1.551, 0.898], [1.225, 4.653, 4.505], [3.114, 4.653, 4.509], [3.699, 6.2, 3.601], [0.645, 6.202, 3.597], [1.237, 3.094, 1.804], [3.124, 3.096, 1.804], [3.695, 4.653, 0.902], [0.706, 4.653, 0.9], [1.234, 1.551, 4.496], [3.128, 1.551, 4.502], [3.699, 3.106, 3.601], [0.645, 3.104, 3.597], [6.183, 0.003, 1.803], [8.074, 0.034, 1.825], [8.679, 1.551, 0.9], [5.605, 1.551, 0.894], [6.194, 4.653, 4.504], [8.096, 4.653, 4.505], [8.691, 6.197, 3.598], [5.583, 6.167, 3.581], [6.183, 3.099, 1.803], [8.074, 3.068, 1.825], [8.699, 4.653, 0.908], [5.587, 4.653, 0.937], [6.188, 1.551, 4.502], [8.133, 1.551, 4.468], [8.691, 3.109, 3.598], [5.583, 3.139, 3.581], [1.237, 3.11, 7.207], [3.124, 3.108, 7.207], [3.71, 4.653, 6.301], [0.635, 4.653, 6.301], [1.225, 1.551, 9.909], [3.114, 1.551, 9.912], [3.699, 3.098, 9.004], [0.645, 3.1, 9.0], [1.237, 6.196, 7.207], [3.124, 6.198, 7.207], [3.695, 1.551, 6.305], [0.706, 1.551, 6.303], [1.234, 4.653, 9.899], [3.128, 4.653, 9.905], [3.699, 0.004, 9.004], [0.645, 0.002, 9.0], [6.183, 3.105, 7.206], [8.074, 3.136, 7.228], [8.679, 4.653, 6.303], [5.605, 4.653, 6.297], [6.194, 1.551, 9.907], [8.096, 1.551, 9.908], [8.691, 3.095, 9.001], [5.583, 3.065, 8.984], [6.183, 6.201, 7.206], [8.074, 6.17, 7.228], [8.699, 1.551, 6.311], [5.587, 1.551, 6.34], [6.188, 4.653, 9.905], [8.133, 4.653, 9.871], [8.691, 0.007, 9.001], [5.583, 0.037, 8.984], [1.236, 0.002, 12.622], [3.112, 0.004, 12.584], [3.708, 1.552, 11.708], [0.687, 1.554, 11.708], [1.224, 4.651, 15.333], [3.102, 4.619, 15.361], [3.703, 6.202, 14.427], [0.644, 6.201, 14.421], [1.247, 3.1, 12.625], [3.134, 3.099, 12.625], [3.695, 4.652, 11.711], [0.7, 4.65, 11.711], [1.22, 1.553, 15.331], [3.105, 1.585, 15.357], [3.699, 3.104, 14.428], [0.641, 3.105, 14.417], [6.182, 0.001, 12.614], [8.062, 6.203, 12.661], [8.683, 1.553, 11.711], [5.605, 1.551, 11.701], [6.193, 4.648, 15.337], [8.083, 4.65, 15.301], [8.689, 6.198, 14.425], [5.636, 6.171, 14.406], [6.167, 3.102, 12.622], [8.05, 3.101, 12.666], [8.698, 4.649, 11.72], [5.582, 4.654, 11.742], [6.199, 1.558, 15.339], [8.142, 1.553, 15.305], [8.692, 3.107, 14.424], [5.578, 3.137, 14.407], [1.236, 3.104, 18.056], [3.112, 3.106, 18.018], [3.708, 4.654, 17.142], [0.687, 4.656, 17.142], [1.224, 1.549, 20.767], [3.102, 1.517, 20.795], [3.703, 3.1, 19.861], [0.644, 3.099, 19.855], [1.247, 6.202, 18.059], [3.134, 6.201, 18.059], [3.695, 1.55, 17.145], [0.7, 1.548, 17.145], [1.22, 4.655, 20.765], [3.105, 4.687, 20.791], [3.699, 0.002, 19.862], [0.641, 0.003, 19.851], [6.182, 3.103, 18.048], [8.062, 3.101, 18.095], [8.683, 4.655, 17.145], [5.605, 4.653, 17.135], [6.193, 1.546, 20.771], [8.083, 1.548, 20.736], [8.689, 3.096, 19.859], [5.636, 3.069, 19.84], [6.167, 6.204, 18.056], [8.05, 6.203, 18.1], [8.698, 1.547, 17.154], [5.582, 1.552, 17.177], [6.199, 4.66, 20.773], [8.142, 4.655, 20.739], [8.692, 0.005, 19.858], [5.578, 0.035, 19.841]]}, "superlattice_after_relaxing": {"cell_A": [[9.94, 0.0, 0.0], [0.0, 6.204, 0.0], [0.0, 0.0, 21.675]], "symbols": ["Al", "N", "Al", "N", "Al", "N", "Al", "N", "Al", "N", "Al", "N", "Al", "N", "Al", "N", "Al", "N", "Al", "N", "Al", "N", "Al", "N", "Al", "N", "Ga", "N", "Ga", "N", "Al", "N", "Al", "N", "Al", "N", "Al", "N", "Al", "N", "Al", "N", "Al", "N", "Al", "N", "Al", "N", "Al", "N", "Al", "N", "Al", "N", "Al", "N", "Al", "N", "Ga", "N", "Ga", "N", "Al", "N", "Al", "N", "Al", "N", "Al", "N", "Ga", "N", "Al", "N", "Al", "N", "Al", "N", "Al", "N", "Al", "N", "Ga", "N", "Al", "N", "Al", "N", "Al", "N", "Ga", "N", "Ga", "N", "Al", "N", "Al", "N", "Al", "N", "Al", "N", "Ga", "N", "Al", "N", "Al", "N", "Al", "N", "Al", "N", "Al", "N", "Ga", "N", "Al", "N", "Al", "N", "Al", "N", "Ga", "N", "Ga", "N", "Al", "N"], "positions_A": [[1.236, 0.007, 1.803], [3.122, 0.005, 1.813], [3.709, 1.546, 0.904], [0.631, 1.55, 0.898], [1.224, 4.653, 4.504], [3.112, 4.652, 4.509], [3.698, 6.199, 3.605], [0.643, 6.201, 3.597], [1.237, 3.094, 1.801], [3.124, 3.096, 1.802], [3.695, 4.657, 0.908], [0.703, 4.653, 0.897], [1.233, 1.551, 4.495], [3.127, 1.551, 4.503], [3.697, 3.106, 3.6], [0.644, 3.104, 3.595], [6.182, 0.003, 1.801], [8.071, 0.033, 1.825], [8.679, 1.55, 0.903], [5.603, 1.55, 0.889], [6.193, 4.652, 4.502], [8.094, 4.652, 4.501], [8.69, 6.197, 3.597], [5.582, 6.166, 3.579], [6.182, 3.099, 1.799], [8.072, 3.068, 1.824], [8.698, 4.653, 0.907], [5.587, 4.653, 0.931], [6.187, 1.551, 4.5], [8.132, 1.551, 4.465], [8.691, 3.109, 3.596], [5.582, 3.139, 3.577], [1.236, 3.11, 7.206], [3.122, 3.108, 7.204], [3.708, 4.653, 6.299], [0.633, 4.653, 6.3], [1.235, 1.552, 9.904], [3.121, 1.554, 9.906], [3.698, 3.101, 8.998], [0.643, 3.1, 9.001], [1.236, 6.195, 7.207], [3.122, 6.197, 7.206], [3.694, 1.551, 6.306], [0.705, 1.551, 6.303], [1.232, 4.652, 9.904], [3.124, 4.65, 9.904], [3.697, 0.002, 9.003], [0.644, 0.002, 9.003], [6.182, 3.106, 7.205], [8.073, 3.139, 7.221], [8.678, 4.653, 6.296], [5.603, 4.653, 6.294], [6.182, 1.552, 9.904], [8.075, 1.551, 9.86], [8.69, 3.1, 8.992], [5.58, 3.069, 8.982], [6.182, 6.2, 7.206], [8.073, 6.167, 7.222], [8.697, 1.551, 6.309], [5.586, 1.551, 6.34], [6.188, 4.653, 9.91], [8.134, 4.652, 9.874], [8.691, 0.002, 8.994], [5.58, 0.034, 8.983], [1.237, 0.003, 12.622], [3.114, 0.004, 12.574], [3.709, 1.557, 11.701], [0.691, 1.555, 11.709], [1.224, 4.651, 15.335], [3.103, 4.619, 15.361], [3.704, 6.202, 14.423], [0.646, 6.201, 14.421], [1.248, 3.1, 12.628], [3.134, 3.099, 12.626], [3.696, 4.648, 11.706], [0.704, 4.65, 11.714], [1.223, 1.554, 15.331], [3.107, 1.585, 15.356], [3.7, 3.105, 14.428], [0.641, 3.105, 14.419], [6.184, 0.002, 12.616], [8.065, 6.205, 12.661], [8.683, 1.554, 11.706], [5.605, 1.552, 11.706], [6.194, 4.648, 15.339], [8.084, 4.651, 15.305], [8.691, 6.198, 14.426], [5.638, 6.171, 14.407], [6.169, 3.102, 12.626], [8.052, 3.101, 12.667], [8.699, 4.649, 11.72], [5.582, 4.654, 11.749], [6.2, 1.558, 15.339], [8.144, 1.553, 15.305], [8.693, 3.108, 14.425], [5.579, 3.138, 14.41], [1.238, 3.103, 18.057], [3.115, 3.105, 18.021], [3.709, 4.654, 17.144], [0.689, 4.656, 17.144], [1.213, 1.547, 20.772], [3.093, 1.512, 20.802], [3.704, 3.096, 19.868], [0.646, 3.099, 19.854], [1.249, 6.202, 18.059], [3.135, 6.202, 18.06], [3.697, 1.55, 17.145], [0.702, 1.548, 17.145], [1.224, 4.656, 20.759], [3.109, 4.69, 20.792], [3.7, 0.005, 19.863], [0.64, 0.003, 19.849], [6.183, 3.102, 18.049], [8.063, 3.099, 18.102], [8.684, 4.656, 17.152], [5.605, 4.653, 17.138], [6.205, 1.545, 20.773], [8.102, 1.548, 20.783], [8.691, 3.09, 19.868], [5.64, 3.065, 19.842], [6.169, 6.205, 18.056], [8.051, 6.207, 18.105], [8.7, 1.548, 17.154], [5.583, 1.552, 17.177], [6.2, 4.66, 20.768], [8.143, 4.655, 20.734], [8.692, 0.011, 19.865], [5.581, 0.039, 19.842]]}, "run_times": ["r²SCAN+rVV10 relaxation of a strained layer in VASP, 2 runs (32 atoms): 843 to 874 s each on 16 vCPUs (AMD EPYC, Intel Xeon).", "r²SCAN and HSE06 levels of a strained layer in VASP, 2 runs (32 atoms): 850 to 1,165 s each on 16 vCPUs (AMD EPYC).", "r²SCAN levels of a strained layer, without and with spin–orbit coupling, in VASP, 2 runs (32 atoms): 291 to 662 s each on 16 vCPUs (AMD EPYC).", "r²SCAN relaxation of the superlattice in VASP (128 atoms): 837 s on 60 vCPUs (AMD EPYC)."]}